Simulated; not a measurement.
{"formula": "La5Zn2Bi", "space_group": "I4/mcm", "property": "Bader charges", "method": {"name": "r²SCAN, with Bader's analysis of the density", "program": "our DFT code", "known_error": "In our tests on over 100 crystals, our DFT code's and VASP's mean charges of an element differed by 0.01 e in the median, and by about 0.3 e at most, in perchlorates, where our DFT code's match a calculation with all the electrons."}, "notes": ["Sites are numbered by element in the order of the structure's list, and are given only where an element's atoms differ by 0.05 e or more.", "A Bader charge is not an oxidation state: in a salt it's usually smaller, and in an alloy it also counts how the atoms share the space.", "Our own script averages the atoms' charges, and gives any maximum of the density on a bond between two like atoms of a non-metal or metalloid to those atoms.", "The values leave out spin–orbit coupling."], "caution": "Some of these results are doubtful; see the notes after them.", "structure": {"cell": {"a": 8.717, "c": 13.255}, "sites": [["La", "4c", 0, 0, 0], ["La", "16l", 0.153, 0.653, 0.1424], ["Zn", "8h", 0.3567, 0.8567, 0], ["Bi", "4a", 0, 0, 0.25]], "relaxed_in": "r²SCAN", "starting_structure": "a calculated one from the Alexandria database"}, "values": {"mean_charges_e": null}, "ground_state": {"method": "r²SCAN", "program": "our DFT code", "energy_above_hull_meV_per_atom": 20, "magnetic_order": "ferromagnetic"}, "notes_on_the_results": {"notes": ["A run for this analysis departs from the ground state's: a moment differs by 0.60 μB. So one of the two isn't converged, or they are in different states. For that reason its figures, which follow, don't count as the crystal's values.", "Bader charges, in e, as each element's mean: La +0.95, Zn −1.51 and Bi −1.74.", "Where an element's atoms differ, their charges by site are: La1 +1.11 and La2 +0.91.", "The atoms' regions have mean volumes, in Å³, of: La 29.1, Zn 30.8 and Bi 44.5.", "The remaining notes are on the crystal's structure and ground state.", "DFT often gives a metal weak moments that the real one lacks, so this one's may not be real."]}, "run_times": {"this_property": ["Our DFT code, r²SCAN single point with Bader charges, 2 runs (16 atoms, 200 k-points, spin-polarised): 73 to 84 s each on 16 vCPUs (AMD EPYC)."]}}